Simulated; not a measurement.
{"formula": "KFeS2", "space_group": "C2/c", "property": "phonon spectrum", "method": {"name": "harmonic phonons by finite displacements in r²SCAN", "program": "The DFT code for the forces and phonopy 4.13 for the interpolation, with our own scripts for the force constants and sums", "known_error": "In our tests of r²SCAN on magnetic insulators, mostly with a U, the highest optical frequency at Γ, without any longitudinal shift, was typically 1% from the measured one and at worst 35% (17 crystals), and the entropy, which lacks the spins' part, up to 22% too low (4)."}, "notes": ["The force constants are from frozen waves at 6 distinct wavevectors, on a superlattice that is at least 10 Å across.", "The LO–TO splitting is from Born charges and ε∞ found by perturbation theory with PBEsol+U, on the crystal as relaxed in PBEsol+U, with a U of 3.5 eV on Fe, so the longitudinal modes and the highest frequency are less sure than the rest.", "The optical frequencies at Γ are without the shift of the longitudinal modes.", "The sums over the modes are given whether or not the crystal survives to each temperature, and leave out anharmonicity, thermal expansion and the spins' part.", "An instability between the calculated wavevectors could be missed, as could a weak one to a uniform strain.", "The Debye temperature is that of a Debye spectrum with the same mean frequency, and can lie far from the usual one, which rests on the sound waves.", "The dispersion's lines are in the reciprocal axes of the conventional cell, and run from Γ up to the wave that doubles the primitive cell. A point with * is interpolated, which is least sure for the lowest branches, and can make a real mode imaginary. At ζ = 0 the longitudinal modes have their shift for that direction.", "Wavevectors q are in the reciprocal axes of the conventional cell. After ≡ comes the shortest equivalent one.", "The remaining notes are on the crystal's structure and ground state.", "r²SCAN can choose the wrong magnetic order, or give one to a crystal that really has none."], "caution": "The crystal's structure or ground state is in some doubt; see the notes after the results.", "values": {"has_imaginary_modes": false, "highest_frequency_cm-1": 399, "optical_frequencies_at_gamma_cm-1": [51, 91, 92, 93, 100, 104, 107, 128, 136, 156, 157, 171, 239, 286, 295, 301, 310, 363, 378, 383, 390], "highest_longitudinal_frequency_at_gamma_cm-1": 395, "frequencies_at_zone_boundary_cm-1": {"q = (1, 0, 0) ≡ (0, 1, 0)": [28, 44, 55, 73, 81, 88, 91, 92, 113, 113, 126, 135, 157, 166, 172, 237, 286, 295, 301, 309, 358, 382, 389, 399], "q = (1/2, 1/2, 0)": [39, 52, 60, 72, 78, 83, 91, 92, 111, 117, 130, 135, 149, 162, 168, 239, 285, 294, 301, 311, 359, 377, 398, 398], "q = (0, 0, 1/2)": [48, 48, 71, 71, 88, 88, 100, 100, 102, 102, 135, 135, 162, 162, 183, 183, 305, 305, 319, 319, 367, 367, 383, 383], "q = (1/2, 1/2, 1/2)": [53, 55, 77, 78, 87, 88, 93, 97, 106, 109, 133, 134, 161, 162, 184, 185, 305, 306, 316, 319, 364, 371, 376, 386], "q = (1, 0, 1/2) ≡ (0, 1, 1/2)": [61, 61, 77, 77, 84, 84, 95, 95, 113, 113, 131, 131, 163, 163, 186, 186, 306, 306, 317, 317, 361, 361, 387, 387]}, "dispersion_cm-1": {"(ζ, 0, 0)": {"ζ = 0": [0, 0, 0, 51, 92, 93, 93, 100, 107, 128, 130, 136, 156, 157, 171, 239, 285, 295, 301, 310, 363, 383, 390, 395], "ζ = 1/4*": [24, 27, 44, 58, 88, 88, 94, 95, 108, 124, 130, 136, 153, 158, 171, 239, 285, 294, 301, 311, 361, 380, 395, 396], "ζ = 1/2*": [45, 47, 62, 66, 79, 85, 92, 94, 108, 118, 130, 135, 148, 162, 169, 239, 285, 294, 301, 311, 359, 378, 396, 398], "ζ = 3/4*": [41, 55, 57, 64, 78, 85, 91, 102, 103, 117, 128, 135, 153, 165, 170, 238, 286, 294, 301, 310, 358, 381, 392, 399], "ζ = 1": [28, 44, 55, 73, 81, 88, 91, 92, 113, 113, 126, 135, 157, 166, 172, 237, 286, 295, 301, 309, 358, 382, 389, 399]}, "(0, ζ, 0)": {"ζ = 0": [0, 0, 0, 51, 91, 93, 100, 104, 107, 117, 128, 136, 156, 157, 171, 239, 286, 295, 301, 310, 363, 378, 390, 395], "ζ = 1/4*": [9, 15, 26, 52, 88, 94, 98, 101, 109, 117, 128, 136, 157, 158, 171, 239, 286, 295, 301, 310, 363, 378, 390, 396], "ζ = 1/2*": [18, 28, 50, 54, 85, 92, 94, 97, 111, 117, 127, 136, 157, 161, 171, 238, 286, 295, 301, 310, 361, 380, 389, 397], "ζ = 3/4*": [25, 39, 56, 67, 82, 90, 91, 94, 112, 115, 127, 135, 157, 165, 172, 237, 286, 295, 301, 309, 359, 381, 388, 398], "ζ = 1": [28, 44, 55, 73, 81, 88, 91, 92, 113, 113, 126, 135, 157, 166, 172, 237, 286, 295, 301, 309, 358, 382, 389, 399]}, "(0, 0, ζ)": {"ζ = 0": [0, 0, 0, 51, 92, 93, 93, 100, 107, 113, 128, 136, 156, 157, 171, 239, 285, 295, 301, 341, 363, 383, 384, 390], "ζ = 1/8*": [13, 20, 42, 57, 91, 92, 95, 100, 107, 109, 122, 127, 163, 164, 169, 231, 290, 296, 302, 340, 363, 382, 383, 390], "ζ = 1/4*": [28, 37, 66, 77, 88, 90, 99, 101, 104, 106, 115, 116, 162, 174, 174, 213, 298, 300, 304, 336, 362, 378, 383, 388], "ζ = 3/8*": [43, 46, 69, 78, 87, 88, 100, 102, 102, 105, 120, 131, 151, 180, 181, 190, 303, 304, 310, 328, 363, 373, 382, 385], "ζ = 1/2": [48, 48, 71, 71, 88, 88, 100, 100, 102, 102, 135, 135, 162, 162, 183, 183, 305, 305, 319, 319, 367, 367, 383, 383]}}, "density_of_states": {"bin_width_cm-1": 20, "percent_of_modes": [0, 2, 7, 7, 15, 13, 5, 3, 7, 3, 1, 2, 0, 0, 5, 9, 3, 3, 6, 8]}, "mean_frequency_cm-1": 188, "mean_frequency_by_element_cm-1": {"K": 92, "Fe": 217, "S": 222}, "debye_temperature_of_the_mean_frequency_K": 361, "widest_gap_cm-1": 46, "branch_groups": [{"branches": 16, "range_cm-1": [0, 239], "kinetic_energy_percent": {"S": 41, "K": 37, "Fe": 21}}, {"branches": 8, "range_cm-1": [285, 399], "kinetic_energy_percent": {"S": 67, "Fe": 33}}], "zero_point_energy_meV_per_atom": 35.0, "vibrational_free_energy_meV_per_atom": {"50 K": 34, "100 K": 30, "200 K": 10, "298 K": -20, "600 K": -155, "1000 K": -392}, "vibrational_entropy_J_per_K_mol_atoms": {"50 K": 4.7, "100 K": 12.6, "200 K": 25.1, "298 K": 33.8, "600 K": 50.4, "1000 K": 63.0}, "isochoric_heat_capacity_J_per_K_mol_atoms": {"50 K": 8.2, "100 K": 14.8, "200 K": 20.8, "298 K": 22.8, "600 K": 24.4, "1000 K": 24.7}, "isochoric_specific_heat_at_298_K_J_per_g_K": 0.574, "mean_on_site_force_constant_N_per_m": {"K": 21, "Fe": 205, "S": 119}, "rms_displacement_along_one_axis_at_298_K_Å": {"K": 0.17, "Fe": 0.121, "S": 0.141}, "rms_displacement_along_one_axis_at_0_K_Å": {"K": 0.071, "Fe": 0.048, "S": 0.061}, "rms_displacement_by_axis_at_298_K_Å": {"K": {"a": 0.177, "b": 0.169, "c": 0.175}, "Fe": {"a": 0.124, "b": 0.133, "c": 0.099}, "S": {"a": 0.145, "b": 0.149, "c": 0.123}}}, "structure": {"cell": {"a": 7.086, "b": 11.338, "c": 5.42, "beta": 113.23}, "sites": [["K", "4e", 0, 0.1423, 0.25], ["Fe", "4e", 0, 0.5036, 0.25], ["S", "8f", 0.1949, 0.3911, 0.1067]], "relaxed_in": "r²SCAN", "starting_structure": "a measured one from the Crystallography Open Database"}, "ground_state": {"method": "r²SCAN", "program": "dft", "energy_above_hull_meV_per_atom": 0, "magnetic_order": "antiferromagnetic"}, "notes_on_the_results": {"notes": ["The zone's boundary is listed only where a wave doubles the cell. The softest mode there has 44% of its kinetic energy on S, 38% on Fe and 18% on K.", "The forces are those of its calculated antiferromagnetic order at 0 K.", "The remaining notes are on the crystal's structure and ground state.", "Without a U, the gap in r²SCAN of a compound with moments on an open d shell can be several times too narrow."]}, "run_times": {"this_property": ["r²SCAN single point (8 atoms, 128 k-points, spin-polarised): 35 s on 4 vCPUs (AMD EPYC).", "r²SCAN single point, 57 runs (spin-polarised): from 12 s (8 atoms, 128 k-points) to 26 s (16 atoms, 64 k-points) on 16 vCPUs (AMD EPYC), summing to 19 min.", "PBEsol+U single point, 2 runs (8 atoms, spin-polarised): 12 s (48 k-points) and 19 s (216 k-points) on 4 vCPUs (AMD EPYC).", "PBEsol+U relaxation (8 atoms, 48 k-points, spin-polarised, 6 steps): 13 s on 4 vCPUs (AMD EPYC).", "PBEsol+U single point with band energies (8 atoms, 216 k-points, bands at 91 k-points, spin-polarised): 16 s on 16 vCPUs (AMD EPYC).", "PBEsol+U single point with band energies (8 atoms, 216 k-points, bands at 39 k-points, spin-polarised): 22 s on 4 vCPUs (AMD EPYC).", "PBEsol+U DFPT permittivity and Born charges with their ground state (8 atoms, 120 k-points, further k-points of its own for the field's response, spin-polarised): 32 s on 16 vCPUs (AMD EPYC).", "phonopy, phonon spectrum and thermal properties from given force constants (8 atoms): 3 s on 4 vCPUs (AMD EPYC).", "phonopy, phonon density of states from given force constants (8 atoms): 2 s on 4 vCPUs (AMD EPYC).", "phonopy, phonon dispersion from given force constants (8 atoms): 1 s on 4 vCPUs (AMD EPYC).", "Together these used 5.4 vCPU-hours."]}}